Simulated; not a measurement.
{"formula": "AlTeBr", "space_group": "P2_1/c", "property": "band gap", "method": {"name": "HSE06, without phonons or spin–orbit coupling, but for the values that name the coupling", "program": "dft", "known_error": "In our tests on 150 semiconductors to which it gave 1 to 4 eV, HSE06 missed the measured gap by 0.3 eV on average, and was up to about 1 eV too narrow in ionic ones."}, "notes": ["The change that spin–orbit coupling makes to the gap is from HSE06 made self-consistent with it.", "In our tests on 16 gaps under 4 eV, HSE06 with the coupling was 0.2 eV narrower than measured on average, and it can be 1 eV narrower in an ionic crystal."], "caution": "The crystal's structure or ground state is in some doubt; see the notes after the results.", "values": {"band_gap_eV": 3.62, "gap_type": "direct", "valence_top_at": "Γ", "conduction_bottom_at": "Γ", "least_direct_gap_eV": 3.62, "band_gap_with_spin_orbit_eV": 3.45, "least_direct_gap_with_spin_orbit_eV": 3.45}, "structure": {"cell": {"a": 7.62, "b": 7.205, "c": 7.91, "beta": 116.94}, "sites": [["Al", "4e", 0.0559, 0.1968, 0.4115], ["Te", "4e", 0.1741, 0.6513, 0.9192], ["Br", "4e", 0.3345, 0.1375, 0.093]], "relaxed_in": "r²SCAN+rVV10", "starting_structure": "a calculated one, made by putting other elements into a structure from the Materials Project or the Crystallography Open Database and relaxing it with the learned potential PET-OMat"}, "ground_state": {"method": "r²SCAN+rVV10", "program": "dft", "energy_above_hull_meV_per_atom": 9, "band_gap_eV": 3.18, "band_gap_with_spin_orbit_eV": 3.02, "magnetic_order": "none"}, "notes_on_the_results": {"notes": ["The remaining notes are on the crystal's structure and ground state.", "The crystal lies 9 meV per atom above another structure of this formula, one from Alexandria in space group Pnnm."]}, "run_times": {"this_property": ["HSE06 single point with band energies, 2 runs (12 atoms): 5 s (12 k-points, bands at 1 k-point) and 12 s (20 k-points, bands at 8 k-points) on 16 vCPUs (AMD EPYC).", "HSE06+SOC single point with band energies (12 atoms, 12 k-points, bands at 1 k-point): 47 s on 16 vCPUs (AMD EPYC).", "Together these used 17 vCPU-minutes."]}}